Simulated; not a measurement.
{"formula": "ZnAl2O4", "space_group": "Fd-3m", "property": "relaxed structure and ground state", "method": {"name": "B3LYP", "program": "dft", "in_general": "The crystal is relaxed with density functional theory in a plane-wave PAW code, using B3LYP, a hybrid functional that was fitted to molecules, with a fifth of exact exchange, with spin. DFT starts from a learned potential's guess (PET-MAD or PET-OMat) where that lies near the starting structure, and from the starting structure too where the guess goes far. A few collinear magnetic orders are tried wherever a moment survives, and the relaxation keeps the starting symmetry unless such an order lowers it. All this is at 0 K, for perfectly ordered crystals, without zero-point energy, spin–orbit coupling, a Hubbard U or long-range dispersion forces. Here r²SCAN relaxes each crystal first and searches its magnetic orders. B3LYP then relaxes it again on a coarser k-mesh, and its energy is corrected to the usual mesh by the change that r²SCAN shows between the two. In HSE06, where we tested it, that leaves an error of about 2 meV per atom in an insulator, and up to 20 in a metal. Where both functionals give a crystal no moments and a gap of over 0.15 eV, and r²SCAN shows that the coarser mesh displaces its structure, that is corrected in the same way."}, "values": {"volume_Å3_per_atom": 9.61, "density_g_per_cm3": 4.52, "formation_energy_eV_per_atom": -2.947, "band_gap_eV": 6.21, "least_direct_gap_eV": 6.21, "magnetic_order": "none"}, "structure": {"origin_choice": 2, "cell": {"a": 8.134}, "sites": [["Zn", "8a", 0.125, 0.125, 0.125], ["Al", "16d", 0.5, 0.5, 0.5], ["O", "32e", 0.2645, 0.2645, 0.2645]], "relaxed_in": "B3LYP", "starting_structure": "a measured one from the Crystallography Open Database", "before_relaxation": {"space_group": "Fd-3m", "origin_choice": 2, "cell": {"a": 8.085}, "sites": [["Zn", "8a", 0.125, 0.125, 0.125], ["Al", "16d", 0.5, 0.5, 0.5], ["O", "32e", 0.2644, 0.2644, 0.2644]]}}, "measured": ["Measured at an unlisted temperature: a = 8.085 Å (Popovic et al., American Mineralogist, 2009; COD 9013642). The relaxed volume is 1.8% larger. In the measured cell, the relaxed fractional coordinates put every atom within 0.01 Å of its measured place."], "notes_on_the_results": {"notes": ["Relaxed ZnAl₂O₄: space group Fd-3m, 14 atoms in the primitive cell, 9.61 Å³ per atom, 4.52 g/cm³", "Neighbours: Zn has 4 O at 1.97 Å [ZnO₄ tetrahedron]. Al has 6 O at 1.92 Å [AlO₆ octahedron, angles 83 to 97°]. O has 3 Al at 1.92 Å and 1 Zn at 1.97 Å. The shortest Al–Al distance is 2.88 Å, Zn–Al 3.37 Å and Zn–Zn 3.52 Å.", "Formation energy: −2.947 eV per atom, from hcp Zn (space group P6_3/mmc), fcc Al (space group Fm-3m) and O₂ molecules.", "Magnetism: no moments.", "r²SCAN had relaxed the crystal to 9.42 Å³ per atom.", "Band gap (B3LYP): 6.21 eV, direct, at Γ. On this structure r²SCAN's gap is 4.60 eV, and direct."]}, "run_times": {"this_calculation": ["r²SCAN single point, 4 runs (14 atoms): from 2 s (3×3×3 k-mesh) to 14 s (4×4×4 k-mesh, spin-polarised) on 4 vCPUs (Intel Xeon), summing to 28 s.", "r²SCAN relaxation (14 atoms, 4×4×4 k-mesh, 4 steps): 17 s on 4 vCPUs (Intel Xeon).", "B3LYP relaxation (14 atoms, 3×3×3 k-mesh, 4 steps): 15 s on 16 vCPUs (Intel Xeon).", "r²SCAN single point with band energies, 3 runs (14 atoms, 4×4×4 k-mesh): from 4 s (bands at 32 k-points) to 7 s (bands at 9 k-points) on 4 vCPUs, summing to 15 s.", "B3LYP single point with band energies (14 atoms, 4×4×4 k-mesh, bands at 1 k-point): 20 s on 16 vCPUs (AMD EPYC).", "Together these used 13 vCPU-minutes."]}}